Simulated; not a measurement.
{"material": "amorphous SiO₂/largely crystalline HfO₂ with an oxide layer of 75% Na and 25% Ti", "family": "dipole layers between amorphous silica and largely crystalline hafnia", "design": {"dopant": "Ti", "codopant": "Na", "share": 75}, "added_cations_1e14_per_cm2": {"Na": 5.44, "Ti": 1.81}, "method": "Learned potentials made this structure. NEP89 quenched the two films, and PET-MAD relaxed them, and then, with every mass set to 25 u, melted the middle of the stack at 5000 K, held it at 3200 K for 4.5 ps, cooled it to 1400 K in 9 ps and then to 100 K, and relaxed it. r²SCAN at 500 eV (PAW, Γ point, dipole correction) then relaxed it for up to 12 steps, towards 0.12 eV/Å. Atoms tagged 0 stayed where the potentials put them, and those tagged 2 moved as one body. The undoped stacks' and crystalline oxides' values were calculated beforehand in the DFT code, with the same PAW files. A threshold shift is the vacuum step of a blank, which is the same stack with a layer of HfO₂, less this stack's.", "check_against_measurements": "This method missed its check: for six elements, differences between mean shifts were 0.32 V off, where 0.25 was allowed and predicting no change gives 0.44. That supports a large change's direction, and not its size. The other quantities are unchecked. No measured shift was compared for Na. Measured with Ti alone, in other stacks: about +0.25 V for 1 nm of its oxide (Maeng et al., Applied Physics Letters 96, 082905, 2010).", "limits": "There is no silicon channel, gate metal or fixed charge, and the layer was put at the interface by hand. The potentials have no explicit long-range electrostatics. PET-MAD's energies favour large dipoles more than r²SCAN's do, so it probably exaggerates differences between layers. The slab's free faces can set its gap. The melt's height is fixed by an assumed volume for each oxide, which the added thickness mostly repeats.", "note": "This is one small glass. Its step scatters from glass to glass by 0.6 to 1.2 V, depending on the layer, so only the mean of many is a prediction. A state's shares are as the DFT code divides it among the atoms, and another division would give other shares.", "zero_of_the_shifts": "The blank only adds HfO₂ to HfO₂, which should shift nothing, yet its vacuum step lies 0.26 ± 0.05 V from that of the stack with no layer, for an unknown cause. So the zero of these shifts is unsure by about that much, and those from the blank were mostly more negative than the measured ones.", "threshold_shift_of_all_cells_V": {"mean": -1.309, "standard_error": 0.075, "cells": 128, "mean_from_the_stack_with_no_layer": -1.045}, "r2SCAN": {"vacuum_step_hafnia_less_silica_eV": 0.734, "slab_gap_eV": 3.135, "highest_filled_state_shares": {"O": 0.9, "Si": 0.0, "Hf": 0.05, "Na": 0.05, "Ti": 0.0}, "lowest_empty_state_shares": {"O": 0.22, "Si": 0.02, "Hf": 0.03, "Na": 0.01, "Ti": 0.72}, "threshold_shift_V": -2.024, "largest_force_left_eV_per_angstrom": 0.114, "dopants": {"Na": {"effective_coordination_number": 4.02, "oxygen_bond_angstrom": 2.306, "share_of_its_oxygens_on_Si": 0.52, "share_of_its_oxygens_on_Hf": 0.48}, "Ti": {"effective_coordination_number": 4.26, "oxygen_bond_angstrom": 1.851, "share_of_its_oxygens_on_Si": 0.56, "share_of_its_oxygens_on_Hf": 0.44}}, "Si_O_Si_bridges": 45, "oxygens_on_one_Si": 6, "O_O_bonds": 0}, "structure_from_the_learned_potentials": {"cell_angstrom": [10.5, 10.5, 28.0], "elements": "O Si O Si O O O Si Si Si Si O O O O O O O Si O O O O O O O O Si Si O O O Si Si Si Si O O O O O Si O Si Si O O Si O O O Si Si Si O O Si O O O O O O O O O O Si Si O O Si O O O Hf Hf O O O O Hf Hf O O Hf O O O Hf Hf O Hf O O O O O O Hf Hf Hf O Hf Hf O O O O O O O O O Hf Hf Hf O O O O Hf Hf O O O Hf O O Hf O Hf Hf O Hf O O O O Hf O O O O Na O O O Ti O Na O Na Na O Na O Na Ti", "tags": "000111001000100001110011001000101100001100001110000111111100111110111110122111221122221221111121112222111211111111122221222222111121212122122222111111111111111", "positions_angstrom": [[5.39, 8.342, 5.677], [2.246, 3.444, 5.761], [2.34, 6.485, 7.745], [2.137, 8.842, 11.417], [9.207, 5.246, 10.575], [4.619, 1.675, 13.78], [1.194, 2.421, 5.044], [0.856, 8.887, 6.26], [7.87, 4.573, 9.939], [4.861, 2.137, 6.376], [2.404, 6.354, 6.116], [0.125, 1.775, 7.369], [9.528, 9.25, 10.302], [1.341, 10.381, 5.822], [5.27, 7.155, 7.993], [6.27, 3.005, 6.388], [5.158, 4.375, 8.236], [4.148, 5.799, 11.288], [1.352, 1.214, 11.219], [4.9, 8.578, 10.039], [3.773, 2.955, 5.469], [7.704, 4.504, 8.271], [5.057, 10.299, 11.731], [1.852, 1.93, 12.556], [3.962, 6.274, 5.747], [1.108, 8.76, 7.857], [2.312, 7.987, 10.061], [6.443, 4.4, 7.24], [5.823, 9.786, 6.291], [7.312, 9.922, 5.702], [7.494, 0.402, 10.088], [1.628, 7.661, 5.521], [5.691, 5.896, 11.877], [7.001, 1.802, 10.725], [0.986, 2.712, 8.349], [5.941, 8.342, 8.848], [6.418, 5.698, 6.248], [5.719, 9.681, 7.92], [2.304, 10.392, 10.948], [3.202, 4.017, 12.876], [4.353, 1.982, 7.927], [0.433, 1.247, 5.865], [5.031, 0.62, 5.817], [8.786, 10.09, 6.255], [9.911, 9.65, 11.84], [5.981, 5.207, 13.255], [3.413, 8.418, 12.317], [1.553, 7.498, 8.759], [9.752, 8.802, 5.992], [9.444, 0.815, 5.403], [1.853, 4.984, 5.426], [3.046, 4.584, 11.4], [0.222, 5.186, 9.99], [4.888, 8.669, 11.662], [8.825, 9.458, 12.983], [10.356, 0.71, 11.635], [5.592, 0.668, 12.995], [3.431, 3.596, 10.099], [0.121, 3.906, 8.996], [8.699, 10.322, 7.87], [7.491, 8.34, 9.205], [6.626, 5.365, 10.612], [7.991, 3.026, 10.458], [0.299, 6.609, 9.229], [1.421, 1.856, 9.694], [2.088, 3.343, 7.36], [1.491, 5.048, 11.01], [8.347, 9.741, 9.336], [4.601, 3.132, 9.11], [5.591, 2.24, 10.051], [6.783, 1.6, 12.334], [5.295, 6.881, 6.391], [0.844, 9.308, 17.265], [7.882, 0.632, 22.952], [7.554, 9.382, 21.139], [4.825, 5.86, 18.698], [7.565, 0.646, 17.613], [8.646, 5.978, 17.248], [10.323, 0.637, 22.902], [5.025, 9.388, 20.943], [0.948, 7.642, 19.308], [2.023, 0.495, 17.331], [1.191, 4.132, 21.428], [2.631, 4.131, 22.954], [5.072, 7.637, 22.901], [9.028, 5.882, 22.528], [6.144, 4.172, 19.282], [7.882, 4.132, 22.956], [2.304, 2.382, 21.14], [10.124, 2.406, 18.831], [7.488, 7.642, 17.552], [8.946, 0.653, 19.153], [7.563, 4.147, 17.329], [2.677, 3.691, 15.443], [2.632, 0.631, 22.954], [6.173, 2.345, 17.252], [0.724, 8.709, 12.169], [3.346, 9.265, 17.174], [7.554, 2.384, 21.141], [3.776, 5.882, 22.529], [3.777, 9.381, 22.528], [6.441, 4.134, 21.429], [6.136, 5.869, 17.217], [9.995, 5.881, 18.81], [10.018, 9.379, 18.862], [2.304, 9.382, 21.14], [3.706, 0.876, 18.425], [6.157, 7.654, 19.195], [0.88, 5.949, 17.271], [6.164, 0.625, 19.302], [0.985, 4.171, 19.237], [3.694, 3.959, 18.521], [1.067, 2.402, 17.307], [7.879, 3.992, 15.451], [5.002, 2.418, 18.845], [1.19, 0.632, 21.428], [9.028, 2.383, 22.53], [10.323, 4.138, 22.898], [10.277, 2.389, 20.944], [8.954, 4.14, 18.97], [7.882, 7.632, 22.953], [1.192, 7.632, 21.426], [9.027, 9.382, 22.528], [2.632, 7.631, 22.952], [10.276, 9.391, 20.942], [10.275, 5.891, 20.943], [4.787, 9.4, 18.748], [8.61, 9.377, 17.43], [6.09, 9.498, 17.27], [2.087, 4.283, 17.348], [2.304, 5.881, 21.139], [2.189, 7.632, 17.709], [6.441, 7.632, 21.428], [8.759, 2.315, 17.334], [6.441, 0.632, 21.427], [2.47, 1.042, 15.364], [7.554, 5.881, 21.142], [10.323, 7.637, 22.899], [3.664, 7.621, 19.087], [3.777, 2.381, 22.53], [5.026, 2.388, 20.945], [5.072, 4.136, 22.901], [5.072, 0.634, 22.9], [5.025, 5.891, 20.944], [4.135, 5.413, 14.757], [5.93, 7.545, 12.127], [0.984, 0.592, 19.222], [3.376, 6.03, 17.109], [7.767, 9.525, 14.556], [7.598, 7.99, 15.416], [4.037, 0.2, 9.416], [6.041, 9.976, 13.973], [7.773, 5.957, 14.538], [6.394, 3.229, 14.096], [8.909, 7.615, 19.122], [9.378, 2.34, 15.225], [8.007, 0.503, 15.493], [4.64, 10.446, 15.693], [2.86, 2.398, 14.126]]}, "structure_after_r2SCAN": {"cell_angstrom": [10.5, 10.5, 28.0], "elements": "O Si O Si O O O Si Si Si Si O O O O O O O Si O O O O O O O O Si Si O O O Si Si Si Si O O O O O Si O Si Si O O Si O O O Si Si Si O O Si O O O O O O O O O O Si Si O O Si O O O Hf Hf O O O O Hf Hf O O Hf O O O Hf Hf O Hf O O O O O O Hf Hf Hf O Hf Hf O O O O O O O O O Hf Hf Hf O O O O Hf Hf O O O Hf O O Hf O Hf Hf O Hf O O O O Hf O O O O Na O O O Ti O Na O Na Na O Na O Na Ti", "tags": "000111001000100001110011001000101100001100001110000111111100111110111110122111221122221221111121112222111211111111122221222222111121212122122222111111111111111", "positions_angstrom": [[5.39, 8.342, 5.677], [2.246, 3.444, 5.761], [2.34, 6.485, 7.745], [2.198, 8.843, 11.398], [9.233, 5.265, 10.573], [4.786, 1.721, 13.677], [1.194, 2.421, 5.044], [0.856, 8.887, 6.26], [7.908, 4.584, 9.925], [4.861, 2.137, 6.376], [2.404, 6.354, 6.116], [0.125, 1.775, 7.369], [9.62, 9.237, 10.212], [1.341, 10.381, 5.822], [5.27, 7.155, 7.993], [6.27, 3.005, 6.388], [5.158, 4.375, 8.236], [4.193, 5.822, 11.19], [1.423, 1.21, 11.162], [4.903, 8.568, 10.03], [3.773, 2.955, 5.469], [7.704, 4.504, 8.271], [5.13, 10.326, 11.644], [1.959, 1.98, 12.426], [3.962, 6.274, 5.747], [1.108, 8.76, 7.857], [2.325, 7.942, 10.064], [6.443, 4.4, 7.24], [5.823, 9.786, 6.291], [7.312, 9.922, 5.702], [7.554, 0.409, 10.055], [1.628, 7.661, 5.521], [5.722, 5.897, 11.811], [7.077, 1.814, 10.681], [0.986, 2.712, 8.349], [5.941, 8.342, 8.848], [6.418, 5.698, 6.248], [5.719, 9.681, 7.92], [2.353, 10.373, 10.874], [3.23, 4.093, 12.806], [4.353, 1.982, 7.927], [0.433, 1.247, 5.865], [5.031, 0.62, 5.817], [8.786, 10.09, 6.255], [9.984, 9.646, 11.755], [6.049, 5.166, 13.153], [3.474, 8.449, 12.308], [1.553, 7.498, 8.759], [9.752, 8.802, 5.992], [9.444, 0.815, 5.403], [1.853, 4.984, 5.426], [3.077, 4.627, 11.334], [0.236, 5.205, 9.966], [4.949, 8.69, 11.657], [8.828, 9.443, 12.806], [10.426, 0.704, 11.573], [5.709, 0.67, 12.908], [3.444, 3.584, 10.074], [0.121, 3.906, 8.996], [8.699, 10.322, 7.87], [7.49, 8.348, 9.211], [6.656, 5.384, 10.544], [8.067, 3.032, 10.406], [0.276, 6.612, 9.172], [1.466, 1.836, 9.635], [2.088, 3.343, 7.36], [1.529, 5.099, 10.942], [8.382, 9.724, 9.33], [4.625, 3.127, 9.111], [5.652, 2.256, 10.024], [6.916, 1.587, 12.279], [5.295, 6.881, 6.391], [1.139, 9.364, 16.987], [8.211, 0.709, 22.656], [7.882, 9.459, 20.843], [5.145, 5.931, 18.432], [7.857, 0.72, 17.338], [8.959, 6.052, 16.97], [10.651, 0.714, 22.605], [5.354, 9.465, 20.646], [1.251, 7.709, 19.014], [2.296, 0.551, 17.102], [1.52, 4.208, 21.132], [2.96, 4.207, 22.658], [5.401, 7.713, 22.605], [9.356, 5.959, 22.232], [6.487, 4.239, 18.973], [8.21, 4.208, 22.66], [2.633, 2.458, 20.844], [10.413, 2.467, 18.547], [7.791, 7.695, 17.283], [9.252, 0.708, 18.859], [7.888, 4.223, 17.051], [3.068, 3.676, 15.331], [2.961, 0.708, 22.658], [6.454, 2.425, 16.928], [0.782, 8.718, 12.146], [3.639, 9.342, 16.919], [7.883, 2.46, 20.844], [4.105, 5.958, 22.233], [4.106, 9.457, 22.231], [6.77, 4.21, 21.133], [6.436, 5.932, 16.927], [10.31, 5.963, 18.525], [10.31, 9.438, 18.567], [2.633, 9.459, 20.843], [4.028, 0.975, 18.09], [6.46, 7.732, 18.899], [1.195, 6.01, 16.992], [6.479, 0.709, 18.999], [1.294, 4.252, 18.969], [4.012, 4.044, 18.315], [1.367, 2.476, 17.066], [8.195, 4.068, 15.172], [5.322, 2.499, 18.559], [1.519, 0.709, 21.132], [9.356, 2.459, 22.233], [10.651, 4.214, 22.602], [10.605, 2.466, 20.648], [9.279, 4.209, 18.672], [8.211, 7.708, 22.657], [1.52, 7.709, 21.13], [9.356, 9.458, 22.232], [2.96, 7.707, 22.656], [10.604, 9.468, 20.646], [10.604, 5.968, 20.646], [5.098, 9.466, 18.47], [8.914, 9.451, 17.087], [6.381, 9.574, 16.974], [2.391, 4.348, 17.168], [2.633, 5.957, 20.843], [2.506, 7.698, 17.439], [6.77, 7.709, 21.132], [9.058, 2.37, 17.04], [6.77, 0.708, 21.131], [2.597, 1.049, 15.103], [7.883, 5.958, 20.846], [10.652, 7.714, 22.602], [3.972, 7.693, 18.812], [4.106, 2.458, 22.234], [5.355, 2.464, 20.649], [5.4, 4.213, 22.604], [5.401, 0.71, 22.604], [5.354, 5.967, 20.648], [4.42, 5.482, 14.739], [5.986, 7.54, 12.074], [1.292, 0.654, 18.94], [3.687, 6.085, 16.866], [7.864, 9.548, 14.418], [7.8, 7.964, 15.174], [4.133, 0.237, 9.46], [6.103, 9.926, 13.84], [7.982, 5.99, 14.231], [6.53, 3.211, 14.128], [9.207, 7.698, 18.834], [9.625, 2.372, 14.898], [8.132, 0.61, 15.198], [4.881, 10.663, 15.587], [3.034, 2.443, 14.001]]}, "run_times": ["melt and quench of 2 cells with the learned potential PET-MAD, 64 runs (159 atoms): 2,550 to 6,234 s each on 4 vCPUs (AMD EPYC, Intel Xeon).", "r²SCAN relaxation, 128 runs (159 atoms): 99 to 938 s each on 16 vCPUs (AMD EPYC, Intel Xeon).", "HSE06 single point, 4 runs (159 atoms): 542 to 815 s each on 16 vCPUs (AMD EPYC, Intel Xeon)."]}